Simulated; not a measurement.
{"conductor": "CuAl2 (θ phase)", "boundary": "(112)[1-10] symmetric tilt boundary", "disorientation_deg": 59, "guest": "Co in place of Al", "series": ["The resistance that guests add to the (112)[1-10] symmetric tilt boundary of CuAl2 (θ phase)", "The resistance that Co adds to conductors' grain boundaries"], "method": "Landauer transmission at zero bias between two semi-infinite perfect crystals, from plane-wave PAW DFT in our DFT code, in r²SCAN, PBEsol and LAK (the meta-GGA of Lebeda, Aschebrock and Kümmel), all on one structure. The junction's potential comes from a slab of 275 atoms, with about 15 Å or more of each crystal, k-points that span 38 Å or more, a Gaussian smearing of 0.1 eV and no search for lower electronic states. Each crystal's potential comes from a bulk run of its own. The plane waves fade out smoothly around 510 eV in r²SCAN, 390 eV in PBEsol and 570 eV in LAK. The conductance per area, G, is averaged over the electrons' energies at 300 K, with the atoms at rest, and is summed over 475 inequivalent k-points in r²SCAN, which the program refined. With G₁ and G₂ the perfect crystals' ballistic conductances, the specific resistance is 1/G − (1/G₁ + 1/G₂)/2, a formula that takes the arriving electrons' directions to be randomised. 1 fΩ m² is 10⁻¹⁵ Ω m². Those sizes and methods are of the cell with 1.21 guests per nm². The clean boundary has the same cutoffs, in its own repeat.", "structure_found_by": "The clean boundary is flat, ordered and at 0 K. 14,672 trials on interatomic potentials, ranked by the learned potential PET-MAD, proposed its forms, at the crystal's own composition. r²SCAN relaxed the best in a periodic bicrystal, whose boundaries are about 12 Å apart, and this is the lowest that ended soundly, or the simplest that ties with it. It was then set between two perfect crystals at r²SCAN's lattice, which were held at the offset of that bicrystal's grains, and r²SCAN relaxed the 18 Å between them again, in a slab with about 7 Å or more of each. At 1.21 guests per nm², a learned potential proposed the guest's sites, r²SCAN relaxed 11 of them, and the lowest sound one was taken. Every cell was relaxed as a bicrystal with guests at one of its two boundaries, whose grains could part and slide, and then between perfect crystals as the clean one was. The guests are an ordered array, and not a random one. The dilute guest had no moment over 0.1 μB, so no cell has spin.", "tests": "On 15 ordered grain boundaries in 11 conductors, 25 Å of each crystal in the slab changed the resistance by at most 0.5%. Relaxing a region about 10 Å thicker around each of those boundaries changed its resistance by at most 2%. As a second code, SIESTA with TBtrans repeated 200 of our smaller ordered boundaries in PBEsol, on the same structures and by the same formula. Of those, 95 had a guest, and 183 were drawn at random. It gave no result on 2 more. Our DFT code's whole resistance differed from SIESTA's by a median 1.3%, and by at most 20%. In seven null tests, in which the guest was the host's own atom in a shaken supercell, the resistance came within 1.5% of the clean boundary's, and our margin for a real change is twice that. Without the refined run, what the guests add in the main method moved by a median 0.2% of the clean boundary's resistance, and by at most 3%, in 51 cells of 19 cases. A null test at copper's coherent twin was then 3.6% off, so without that run the margin is 7% at a boundary that reflects under a tenth.", "lab_check": "We found no usable measurement of what a known amount of an impurity adds to a boundary's resistance. On elemental metals' clean boundaries this method missed its lab check, as in earlier studies, since real polycrystals resisted up to several times as much.", "doubts": ["Some of these results are doubtful; see the notes after them."], "the_dilute_site": {"about": "A negative energy favours the boundary over the guest's lowest such site in the bulk. In 20 tests, twice the area moved such an energy by about 0.04 eV on average (3 to 6% of the mean size), and by 0.2 eV at most. The lab check above isn't of these energies.", "sort": "in place of Al", "distance_from_the_boundary's_plane_A": 0.22, "segregation_energy_eV": {"r²SCAN": -1.07, "PBEsol": -1.36, "RPBE": -1.2}}, "by_coverage": [{"guests_per_nm2": 1.21, "guests'_spacing_along_their_rows_and_between_those_A": [9.8, 8.5], "doubts": ["Some of these results are doubtful; see the notes after them."], "results": {"r²SCAN": {"specific_resistance_fOhm_m2": 0.698, "conductance_per_fOhm_m2": 0.587, "perfect_crystal's_ballistic_conductance_per_fOhm_m2": 0.995, "percent_of_channels_reflected": 41.0, "program's_estimate_of_the_k_sum's_error_in_the_conductance_percent": 0.9}, "PBEsol": {"specific_resistance_fOhm_m2": 0.612, "conductance_per_fOhm_m2": 0.6311, "perfect_crystal's_ballistic_conductance_per_fOhm_m2": 1.03, "percent_of_channels_reflected": 38.6, "program's_estimate_of_the_k_sum's_error_in_the_conductance_percent": 0.8}, "LAK": {"specific_resistance_fOhm_m2": 0.734, "conductance_per_fOhm_m2": 0.5682, "perfect_crystal's_ballistic_conductance_per_fOhm_m2": 0.974, "percent_of_channels_reflected": 41.7, "program's_estimate_of_the_k_sum's_error_in_the_conductance_percent": 1.0}}, "clean_boundary's_specific_resistance_fOhm_m2": {"r²SCAN": 0.588, "PBEsol": 0.516, "LAK": 0.612}, "added_resistance_fOhm_m2": {"r²SCAN": 0.11, "PBEsol": 0.096, "LAK": 0.121}, "added_as_percent_of_the_clean": {"r²SCAN": 19, "PBEsol": 19, "LAK": 20}, "agreement": "All 3 methods with a value have it raise the resistance, by 19% to 20%.", "in_r²SCAN": {"guest's_neighbours_within_1.25_times_its_shortest_bonds_A": {"Al": [2.43, 2.49, 2.51, 2.52, 2.54, 2.59, 2.82, 2.89, 2.96], "Cu": [2.54, 2.54, 2.61]}, "widening_over_the_clean_boundary_A": -0.11, "grains'_slide_from_the_start_A": 0.04, "largest_change_in_a_distance_under_3.5_A_from_the_start_A": 0.05, "guest's_Bader_charge_e": "left out, as the program doubted its basins"}, "notes_on_the_results": {"doubts": ["In r²SCAN and PBEsol and LAK this cell or the clean one lacks the second, refined self-consistent run, so their difference is less sure.", "In the transmission's longer slab r²SCAN leaves a force of 0.11 eV/Å on a relaxed atom."]}}], "the_boundary": {"about": "In r²SCAN, for the clean boundary in the periodic bicrystal. A bond joins unlike atoms within 3.2 Å. An atom is disturbed if its neighbours lie, as a root mean square, over a tenth of the shortest bond from their places in either grain. So small an energy is sensitive to the k-points. ", "lattice_constants_A": [6.001, 6.001, 4.8], "energy_J_m2": 0.232, "excess_volume_A3_per_A2": 0.06, "repeat's_area_A2": 82.8, "the_boundary's_plane_is": "no mirror or glide plane", "disturbed_atoms_per_nm2": 41.1, "net_bonds_missing_per_nm2": -7.3, "shortest_distances_A": {"bicrystal": {"Al–Al": 2.61, "Al–Cu": 2.39, "Cu–Cu": 2.39}, "bulk": {"Al–Al": 2.7, "Al–Cu": 2.56, "Cu–Cu": 2.4}}}, "structure_at_1.21_guests_per_nm2": {"guest's_place_among_the_atoms_between_counted_from_0": 48, "repeat_in_the_plane_A": [[8.4873, 4.8752, 0.0], [0.0, 9.7504, 0.0]], "lower_crystal": {"fills_the_heights_below_A": 3.463, "vectors_A": [[0.0, 4.8752, 0.0], [-8.4873, 0.0, 0.0], [4.2436, -1.1814, 2.089]], "atoms_A": [["Cu", 3.233, -0.039, 5.884], ["Cu", 3.233, -1.22, 7.973], ["Al", 1.111, 3.575, 6.549], ["Al", 5.354, 0.041, 7.308], ["Al", 4.003, 2.399, 5.884], ["Al", 2.462, 1.217, 7.973]]}, "atoms_between_A": [["Cu", 3.233, 6.016, 3.79], ["Al", 2.464, 8.452, 3.784], ["Cu", 3.232, 10.892, 3.786], ["Al", 2.468, 3.579, 3.787], ["Cu", 7.483, 6.026, 3.78], ["Al", 8.251, 8.466, 3.773], ["Cu", 7.48, 10.902, 3.781], ["Al", 8.247, 13.34, 3.778], ["Al", 5.353, 9.643, 4.44], ["Al", 5.36, 4.763, 4.45], ["Al", 1.117, 1.23, 5.214], ["Al", 1.123, 6.11, 5.215], ["Cu", 7.481, 4.852, 5.858], ["Al", 6.711, 7.296, 5.857], ["Cu", 7.477, 9.747, 5.854], ["Al", 6.716, 12.182, 5.876], ["Cu", 3.23, 9.708, 5.871], ["Al", 4.007, 2.39, 5.879], ["Cu", 3.245, 4.823, 5.88], ["Al", 4.006, 7.265, 5.875], ["Al", 1.125, 3.591, 6.506], ["Al", 1.096, 8.469, 6.545], ["Al", 5.345, 9.802, 7.274], ["Al", 5.371, 4.923, 7.291], ["Al", 8.255, 6.165, 7.906], ["Cu", 7.511, 8.559, 7.914], ["Al", 8.291, 11.059, 7.933], ["Cu", 3.196, 8.488, 7.949], ["Al", 2.435, 10.957, 7.952], ["Al", 2.472, 6.061, 7.958], ["Cu", 7.486, 13.448, 7.981], ["Cu", 3.259, 3.64, 7.991], ["Al", 5.395, 7.264, 8.549], ["Al", 5.381, 12.149, 8.603], ["Al", 1.134, 3.791, 9.327], ["Al", 1.112, 8.676, 9.456], ["Al", 6.769, 9.884, 9.829], ["Al", 4.001, 9.662, 9.921], ["Cu", 3.29, 7.188, 10.029], ["Al", 7.121, 5.021, 10.078], ["Cu", 3.18, 2.358, 10.074], ["Al", 4.108, 4.739, 10.101], ["Cu", 7.473, 7.465, 10.131], ["Cu", 7.417, 12.249, 10.193], ["Al", 1.1, 6.328, 10.939], ["Al", 1.134, 1.324, 11.023], ["Al", 5.376, 6.8, 11.277], ["Al", 5.175, 11.51, 11.336], ["Co", 0.244, 8.953, 11.801], ["Al", 0.118, 3.957, 11.823], ["Al", 2.685, 8.514, 11.982], ["Cu", 6.201, 3.975, 12.0], ["Cu", 6.137, 9.161, 12.054], ["Cu", 3.207, 6.105, 12.315], ["Al", 3.101, 3.285, 12.318], ["Al", 7.456, 11.303, 12.688], ["Al", 7.527, 6.123, 12.838], ["Cu", 1.077, 7.316, 13.557], ["Cu", 1.027, 2.595, 13.612], ["Cu", 5.301, 7.388, 13.609], ["Cu", 5.208, 12.223, 13.665], ["Al", 1.54, 9.929, 13.725], ["Al", 4.344, 9.862, 13.741], ["Al", 4.728, 4.966, 13.791], ["Al", 1.758, 4.993, 13.898], ["Al", 7.439, 13.527, 14.293], ["Al", 7.353, 8.754, 14.355], ["Al", 3.152, 7.319, 14.969], ["Al", 3.123, 2.447, 15.08], ["Cu", 1.021, 8.56, 15.752], ["Cu", 5.229, 8.572, 15.75], ["Al", 0.186, 6.19, 15.785], ["Al", 5.985, 11.022, 15.772], ["Al", 0.238, 1.305, 15.799], ["Cu", 0.991, 3.707, 15.815], ["Cu", 5.284, 3.698, 15.8], ["Al", 6.061, 6.186, 15.808], ["Al", 3.117, 9.855, 16.422], ["Al", 3.148, 5.028, 16.455], ["Al", 7.394, 13.374, 17.191], ["Al", 7.349, 8.509, 17.211], ["Cu", 1.01, 9.757, 17.858], ["Al", 1.781, 7.323, 17.858], ["Cu", 1.0, 4.897, 17.87], ["Al", 1.79, 2.448, 17.866], ["Al", 4.478, 7.317, 17.855], ["Al", 4.479, 12.194, 17.858], ["Cu", 5.236, 9.753, 17.858], ["Cu", 5.264, 4.886, 17.871], ["Al", 7.359, 11.018, 18.525], ["Al", 7.377, 6.147, 18.526], ["Al", 3.128, 4.809, 19.281], ["Al", 3.124, 9.682, 19.277], ["Cu", 5.25, 6.058, 19.951], ["Al", 6.02, 3.617, 19.957], ["Cu", 5.246, 10.933, 19.947], ["Al", 6.02, 8.495, 19.951], ["Cu", 0.998, 6.059, 19.95], ["Al", 0.23, 3.619, 19.956], ["Cu", 1.004, 1.183, 19.948], ["Al", 0.235, 8.496, 19.954], ["Al", 3.125, 2.437, 20.63], ["Al", 3.124, 7.306, 20.63]], "upper_crystal": {"fills_the_heights_above_A": 20.989, "vectors_A": [[0.0, -4.8752, 0.0], [8.4873, 0.0, 0.0], [-4.2436, 1.1814, 2.089]], "atoms_A": [["Cu", 5.246, 4.873, 17.856], ["Cu", 5.246, 6.054, 19.945], ["Al", 7.368, 1.259, 18.521], ["Al", 3.124, 4.793, 19.279], ["Al", 4.476, 2.435, 17.856], ["Al", 6.016, 3.616, 19.945]]}}, "notes_on_the_results": {"doubts": ["Its disturbed atoms lie in separate layers, or spread over more than 9 Å, so it may include a fault beside the named boundary, and its values are those of the whole.", "Few or none of the search's random starts led straight to this form, so a lower one may well exist.", "The dilute search set a lower form aside, since the host changed in it or the guest left."]}, "run_times": ["r²SCAN relaxation between two leads, in our DFT code (179 atoms): 13 s on one H200.", "r²SCAN relaxation of a bicrystal and its third vector, in our DFT code (138 atoms): 12 s on one H100.", "r²SCAN relaxation of a bicrystal and its third vector, in our DFT code (138 atoms): 59 s on 32 vCPUs (AMD EPYC).", "r²SCAN relaxation between two leads, in our DFT code (179 atoms): 18 s on one H100.", "r²SCAN transmission in our DFT code, 2 runs (275 atoms): 300 to 390 s each on one H100.", "PBEsol transmission in our DFT code, 2 runs (275 atoms): 253 to 302 s each on one H100.", "LAK transmission in our DFT code, 2 runs (275 atoms): 352 to 427 s each on one H100."]}